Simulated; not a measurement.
{"formula": "BaYAgO3", "space_group": "P2_1/m", "property": "band gap under pressure", "method": {"name": "r²SCAN, from cells of slightly less and more volume with the shape and atoms relaxed, at 0 K", "program": "dft", "known_error": "In our tests of r²SCAN on nine mostly stiff crystals without moments, the gap's dE/d ln V was on average 1.0 eV from the measured one and its dE/dP 7 meV per GPa, though a soft crystal's error per GPa can be many times that."}, "notes": ["The remaining notes are on the crystal's structure and ground state.", "r²SCAN puts Cu's and Ag's filled d levels too high, so such a compound's gap is typically 0.8 to 1.5 eV too narrow, and can close."], "structure": {"cell": {"a": 6.893, "b": 3.608, "c": 9.23, "beta": 104.18}, "sites": [["Ag", "2e", 0.1848, 0.25, 0.0023], ["Ba", "2e", 0.4601, 0.25, 0.6918], ["Y", "2e", 0.0376, 0.25, 0.3439], ["O", "2e", 0.131, 0.25, 0.7741], ["O", "2e", 0.2825, 0.25, 0.2306], ["O", "2e", 0.8083, 0.25, 0.4976]], "relaxed_in": "r²SCAN", "starting_structure": "a calculated one from the Alexandria database"}, "values": {"gap_slope_with_pressure_meV_per_GPa": 28.1, "gap_slope_with_log_volume_eV": -2.51, "least_direct_gap_slope_with_log_volume_eV": -2.6, "hydrostatic_bulk_modulus_GPa": 89.0}, "ground_state": {"method": "r²SCAN", "program": "dft", "energy_above_hull_meV_per_atom": 62, "band_gap_eV": 2.69, "magnetic_order": "none"}, "notes_on_the_results": {"notes": ["With 2% less and more volume (steps of 0.02 in ln V), and the shape and atoms relaxed, the pressure changes by +1.86 and −1.71 GPa, which is a bulk modulus of 89.0 GPa. Each 1% of volume changes a by 0.51%, b by 0.34% and c by 0.25%, and the angles too.", "The r²SCAN gap changes by +49 meV when squeezed and by −51 meV when stretched, so dE/d ln V is −2.51 eV and dE/dP is 28.1 meV per GPa.", "The least direct gap changes by +51 meV when squeezed and by −53 meV when stretched, so its dE/d ln V is −2.60 eV and its dE/dP is 29.2 meV per GPa."]}, "run_times": {"this_property": ["r²SCAN relaxation in a fixed cell, 9 runs (12 atoms, 168 k-points): from 11 s (2 steps) to 21 s (6 steps) on 16 vCPUs (AMD EPYC), summing to 2.4 min.", "r²SCAN single point with band energies, 3 runs (12 atoms, 48 k-points): from 15 s (bands at 44 k-points) to 17 s (bands at 57 k-points) on 4 vCPUs (AMD EPYC), summing to 48 s.", "Together these used 42 vCPU-minutes."]}}